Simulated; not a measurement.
{"step": "Rh(EtCp)(cod)* → Rh(EtCp)* + cod*", "covered_by": "(EtCp)*, 2 in the cell, or 1.3 a nm²", "abbreviations": {"EtCp": "ethylcyclopentadienyl, C7H9", "cod": "1,5-cyclooctadiene, C8H12"}, "face": "Rh(111)", "about": "Part of a network of reactions for the thermal atomic layer deposition of Rh on itself. The slab was cut from the crystal at rev-vdW-DF2's lattice (a = 3.811 Å), and is 6.6 Å thick, with its lowest 50% of atoms held. In rev-vdW-DF2's tests of this slab with Cl, CO and an adatom, a finer k-mesh than the energies' moved an energy of adsorption by up to 0.01 eV (0.6%), a wider cell (where the site was the same) by 0.04 eV (2.1%), and more held layers by 0.06 eV (3.0%), where the percentages are of those energies' mean size. The clean slab has no moment in rev-vdW-DF2, but r²SCAN+rVV10 has a magnetic state that is 3 meV an atom lower, which isn't used.", "method": "Plane-wave PAW DFT in our DFT code. rev-vdW-DF2 made the structures and vibrations, from starts that learned potentials proposed, and r²SCAN+rVV10, optB88-vdW and RPBE are single points on those structures. optB88-vdW is close kin to rev-vdW-DF2, so their agreement shows little. RPBE has no dispersion, so it binds large fragments too weakly, to the slab and to each other. A star marks what is adsorbed. Energies are electronic, with no zero-point energy unless they say so. PET-MAD ran with D3 dispersion. The slab is Rh100, with its lowest 50 atoms held, in a cell of 1.57 nm² by 25 Å, with a dipole correction. Its k-mesh is 2×2 shifted for structures and 3×3 for energies, which are extrapolated from a Gaussian smearing of 0.2 eV. Each energy had a search for lower electronic states. rev-vdW-DF2's also tested for a magnet, and the other methods have spin only where it found one. In a bond or a structure the slab's atoms are marked (s) and the layer's (l), and z is from the slab's highest atom under the layer alone. Atoms count as bonded within 1.22 times the sum of their covalent radii plus 0.1 Å, and hollows of different stacking aren't told apart. Wavenumbers are with the slab held still, so by the reduced mass the stretch of a bond to one of its atoms is too low, by up to about half where that atom is much the lighter. The layer is held still too, so the stretch of a heavy atom's bond to one of its light atoms can be several times too low. The layer's copies are spectators, and whatever the equation names is added to them. Every structure has that same count, which stay whole on the slab but are arranged anew, and its energy is taken against the layer alone, as its own search arranged it, which needn't be the lowest way. What is added can squeeze the spectators into the rest of a small cell, which can cost more than on a wide face at this coverage. Only a metal atom that is added, bare or in a complex, may bond to spectators, and not if one of its ligands is their like. Any other bond to one counts as another species, and so as another step. Whether such a layer would form, or last at a process's temperature, isn't tested here. Each reactant and product is at its lowest found, in a cell of its own with the whole layer. But Rh(EtCp)(cod)* was sought by landing the free molecule, so a lower form may lie behind a barrier. A path may pass through such a form, and the values still count from the given one.", "the_layer_alone_in_rev-vdW-DF2": {"copies_by_their_bonds": {"C to 1 Rh (×5)": 2}}, "search": "The learned potential PET-MAD began 32 scans, tried tops in 128 further arrangements of the spectators, and refined the lowest. DFT tried 2 of its lowest paths, and a lower one may exist. Moves between sites, of the spectators too, are taken to be faster than the step.", "known_errors": ["Against 15 barriers of small molecules on Ru, Rh, Ir and NiAl, derived from measurements (three are those of functionals that match molecular beams, one of them RPBE), the mean absolute error was 0.41 eV (46% of the mean size) in rev-vdW-DF2, 0.50 (55%) in r²SCAN+rVV10, 0.35 (39%) in optB88-vdW and 0.16 (18%) in RPBE. On average rev-vdW-DF2 put the 7 from the gas 0.56 eV (77%) too low, the 5 splittings on the surface 0.29 eV (31%) too low and the 3 recombinations 0.28 eV (22%) too high. In rev-vdW-DF2, 29 differences between them of over 0.2 eV (0.87 on average) were 58% off, and 86% had the right sign. So rev-vdW-DF2 missed our pass mark (0.2 eV and 25%, with differences under 50% off and 85% right in sign). RPBE met it. Trends between faces are barely tested. No measured case had a halogen, a precursor or a large ligand, or was on Mo or a silicide.", "In all 26 whole reactions that were checked against tabulated enthalpies (of metal halides, carbonyls and RuO₄), all four methods put the way from the gaseous precursor to the film too far uphill, by a mean 1.6 to 1.9 eV a molecule (47% to 57% of the mean size). Their spread doesn't show this error, and how it's shared among the steps is unknown.", "That check is of clean faces. Among spectators only two values were checked, water's binding among O on Ru and CO's barrier to burning among O on Rh (with 0.44 of a layer, against the measured 0.5), and the mean absolute error was 0.18 eV (20% of the mean size) in rev-vdW-DF2, 0.33 (37%) in r²SCAN+rVV10, 0.18 (21%) in optB88-vdW and 0.27 (30%) in RPBE. These are too few for a pass.", "A lower arrangement may exist. A fragment that is no step's reactant has seldom had such a start.", "Of 161 random states and tops on covered faces, a search twice as long from another seed found one lower by over 0.1 eV for 29 (18%), by 1.12 eV at most, and only a higher one for 25. It found one for 1 of the 2 that had none.", "In 14 random cases with no spin in the narrower cells, VASP's r²SCAN+rVV10 gave the saddles' heights over their two ends within 0.008 eV of this program's on average (1.0% of their mean size), and 0.04 eV at worst."], "outcome": "The top is a saddle that was converged on DFT's forces, with a negative curvature along its mode. DFT relaxations from its two sides gave the structures before and after it. Those could stop at 0.05 eV/Å, so either may be a shelf and no true minimum. It's the highest point of a path of several stages, not all of which DFT followed. The reactants are still whole on both sides of this saddle, so it only changes how they're bound. A further search went on from there towards the products, and its top lies 0.90 eV lower in rev-vdW-DF2.", "top_above_the_reactants_eV": {"covered": {"rev-vdW-DF2": 1.52, "r²SCAN+rVV10": 1.58, "optB88-vdW": 1.4, "RPBE": 2.06, "range": "0.66 eV, 40% of their mean size (0.18 eV without RPBE)"}, "clean": {"rev-vdW-DF2": 1.54, "r²SCAN+rVV10": 1.59, "optB88-vdW": 1.46, "RPBE": 1.86}}, "top_above_the_free_molecule_eV": {"covered": {"rev-vdW-DF2": 0.24, "r²SCAN+rVV10": -0.01, "optB88-vdW": -0.09, "RPBE": 2.57, "range": "2.66 eV, 366% of their mean size (0.33 eV without RPBE)", "signs": "differ"}, "clean": {"rev-vdW-DF2": -0.02, "r²SCAN+rVV10": -0.37, "optB88-vdW": -0.16, "RPBE": 2.23}}, "rise_of_the_top_from_the_clean_face_eV": {"rev-vdW-DF2": 0.26, "r²SCAN+rVV10": 0.36, "optB88-vdW": 0.08, "RPBE": 0.34, "range": "0.28 eV, 108% of their mean size (0.28 eV without RPBE)", "signs": "agree"}, "rates": {"about": "By transition-state theory, at kT/h over the highest in free energy of the top and the two sides, with no tunnelling, diffusion or count of equivalent paths. Where two fragments meet, a constant is per site, and is to be multiplied by both coverages. The adsorbate's atoms vibrate harmonically on a rigid slab, with imaginary modes and those under 50 cm⁻¹ raised to that, which understates the entropy of what is loosely bound. They leave out the layer's own vibrations and the entropy of its arrangements. The products apart have no energy here, so no rise to them is counted.", "°C": [200, 300, 400], "forward": {"rev-vdW-DF2_zero_point_change_to_the_top_eV": -0.14, "rev-vdW-DF2_prefactor_over_the_top_at_300_°C_per_s": "1.9e+13", "log10_rate_constant_per_s": {"rev-vdW-DF2": [-1.5, 1.1, 3.0], "r²SCAN+rVV10": [-2.2, 0.6, 2.5], "optB88-vdW": [-0.2, 2.2, 3.9], "RPBE": [-7.3, -3.6, -1.1], "range": [7.1, 5.8, 5.0], "range_without_RPBE": [2.0, 1.6, 1.4]}}, "from_the_gas": {"about": "Of an ideal gas that is trapped at every collision, and then either leaves or takes this step, on 15 sites a nm². It assumes a free way to where the path begins, which may be a ready hole in the layer, so the real chance may be orders of magnitude lower.", "collisions_per_site_and_s_at_10_Pa": [4600.0, 4200.0, 3900.0], "log10_chance_per_collision_if_the_way_in_is_free": {"rev-vdW-DF2": [-6.1, -5.7, -5.4], "r²SCAN+rVV10": [-3.4, -3.5, -3.6], "optB88-vdW": [-2.6, -2.8, -3.0], "RPBE": [-30.9, -26.2, -22.9], "range": [28.3, 23.4, 19.9], "range_without_RPBE": [3.5, 2.9, 2.4]}}}, "in_rev-vdW-DF2": {"apart": {"Rh(EtCp)(cod)*": "C to 1 Rh (×2)"}, "along_the_path": {"before": {"eV_against_the_top_on_the_structures_mesh": -1.55, "parting_Rh1–C28_Å": 2.11, "bonded": "no bond to the slab"}, "top": {"eV_against_the_top_on_the_structures_mesh": 0.0, "parting_Rh1–C28_Å": 2.08, "bonded": "H to 1 Rh; C to 1 Rh"}, "after": {"eV_against_the_top_on_the_structures_mesh": -0.94, "parting_Rh1–C28_Å": 2.22, "bonded": "Rh to 1 Rh; C to 1 Rh (×2); H to 1 Rh"}}, "at_the_top": {"bonds_to_the_slab_Å": {"H29–Rh(s)": [1.94], "C30–Rh(s)": [2.13]}, "own_bonds_Å": {"C2–C6": 1.53, "Rh1–C9": 2.19, "C6–C9": 1.49, "Rh1–C10": 2.21, "C9–C10": 1.45, "Rh1–C12": 2.28, "C10–C12": 1.43, "Rh1–C14": 2.24, "C12–C14": 1.42, "Rh1–C16": 2.19, "C9–C16": 1.43, "C14–C16": 1.45, "C18–C20": 1.35, "C20–C22": 1.5, "C22–C25": 1.55, "Rh1–C28": 2.08, "C25–C28": 1.51, "C28–H29": 1.15, "Rh1–C30": 2.33, "C28–C30": 1.47, "Rh1–H31": 1.89, "C30–H31": 1.2, "C30–C32": 1.53, "C18–C35": 1.5, "C32–C35": 1.54}, "bader_charge_e": 0.09, "bader_charges_e": {"Rh1": 0.42, "C2": 0.02, "C6": 0.06, "C9": -0.05, "C10": -0.1, "C12": -0.09, "C14": -0.08, "C16": -0.1, "C18": -0.05, "C20": -0.03, "C22": 0.05, "C25": 0.05, "C28": -0.16, "C30": -0.16, "C32": 0.04, "C35": 0.04}, "work_function_eV": {"the_layer_alone": 4.13, "with_it": 3.54}, "wavenumbers_cm-1": "160i 34 42 46 53 64 72 78 102 116 127 135 153 177 187 203 228 251 293 299 310 328 354 387 405 458 471 518 562 586 620 634 650 667 718 757 764 773 796 801 808 824 827 856 859 864 874 877 949 960 965 974 991 993 1025 1026 1036 1048 1053 1070 1121 1133 1169 1173 1192 1201 1204 1241 1242 1258 1276 1288 1291 1307 1323 1327 1335 1347 1366 1371 1380 1403 1403 1408 1412 1427 1434 1458 1460 1615 2083 2331 2777 2824 2842 2887 2923 2926 2926 2949 2962 2974 2994 2999 3000 3017 3033 3055 3120 3133 3167", "to_the_nearest_spectators_Å": ["H13–H(l) 2.08", "H7–H(l) 2.30"], "structure_Å": "Rh1 0.00 0.00 3.31; C2 -0.47 -4.59 3.49; H3 -0.72 -4.77 4.54; H4 -1.41 -4.57 2.91; H5 0.13 -5.43 3.11; C6 0.30 -3.28 3.31; H7 1.26 -3.32 3.85; H8 0.54 -3.15 2.23; C9 -0.47 -2.09 3.78; C10 -1.62 -1.49 3.12; H11 -2.04 -1.82 2.16; C12 -2.14 -0.45 3.95; H13 -2.99 0.18 3.73; C14 -1.30 -0.36 5.10; H15 -1.42 0.35 5.91; C16 -0.28 -1.37 5.00; H17 0.49 -1.58 5.74; C18 1.16 1.98 5.09; H19 0.35 1.98 5.82; C20 2.15 1.08 5.25; H21 2.04 0.37 6.07; C22 3.37 0.95 4.40; H23 4.18 0.50 4.99; H24 3.73 1.94 4.09; C25 3.16 0.06 3.14; H26 4.01 0.22 2.44; H27 3.23 -1.00 3.44; C28 1.86 0.23 2.40; H29 1.73 -0.64 1.66; C30 1.23 1.50 2.02; H31 0.04 1.42 2.06; C32 1.66 2.81 2.68; H33 1.34 3.65 2.02; H34 2.76 2.86 2.67; C35 1.07 3.09 4.07; H36 0.01 3.35 3.94; H37 1.55 4.01 4.48; Rh(s) 2.33 -0.60 -0.19; Rh(s) 1.01 1.72 -0.09; H(l) -4.54 0.32 2.36; H(l) 3.02 -3.86 2.47"}}, "notes": ["On the clean face, the reactants are still whole on both sides of the saddle, so it only changes how they're bound.", "In RPBE the reactant lies above the free molecule at this structure, so barriers and rates from that state mean little there."], "doubts": ["The barrier to getting through the layer from the gas has no estimate here, and may be what limits this step."], "run_times": ["a search for a fragment's layers with the learned potential PET-MAD (196 atoms): 5,414 s on 16 vCPUs (AMD EPYC).", "anneals by molecular dynamics, and relaxations with a learned potential, and not DFT (132 atoms): 115 s on one shared H100.", "relaxations with a learned potential, and not DFT (132 atoms): 2 s on one shared H100.", "rev-vdW-DF2 relaxation of a slab in our DFT code, 4 runs (132 atoms): 278 to 805 s each on 16 vCPUs (AMD EPYC).", "rev-vdW-DF2 single point on a slab in our DFT code, with a search for lower electronic states, 3 runs (132 atoms): 205 to 1,802 s each on 16 vCPUs (AMD EPYC, Intel Xeon).", "a search for a fragment's poses with the learned potential PET-MAD (137 atoms): 1,999 s on 16 vCPUs (Intel Xeon).", "a search for a step's saddles with the learned potential PET-MAD, 3 runs (137 to 169 atoms): 3,446 to 6,809 s each on 16 vCPUs (AMD EPYC, Intel Xeon).", "a search for a fragment's poses among spectators with the learned potential PET-MAD (169 atoms): 812 s on 16 vCPUs (Intel Xeon).", "rev-vdW-DF2 search for a saddle and its ends in our DFT code, with the learned potential PET-MAD choosing the steps, 2 runs (169 atoms): 9,360 to 13,675 s each on 16 vCPUs (Intel Xeon).", "r²SCAN+rVV10 single point on a slab in our DFT code, with a search for lower electronic states, 2 runs (132 to 169 atoms): 528 to 770 s each on 16 vCPUs (AMD EPYC, Intel Xeon).", "optB88-vdW single point on a slab in our DFT code, with a search for lower electronic states, 2 runs (132 to 169 atoms): 126 to 127 s each on 16 vCPUs (AMD EPYC, Intel Xeon).", "RPBE single point on a slab in our DFT code, with a search for lower electronic states, 2 runs (132 to 169 atoms): 193 to 201 s each on 16 vCPUs (Intel Xeon).", "rev-vdW-DF2 single point on a slab in our DFT code, with a search for lower electronic states (169 atoms): 424 s on 32 vCPUs (AMD EPYC).", "a run of our DFT code that needed more memory, 7 runs (169 atoms): 659 to 2,374 s each on 16 vCPUs (AMD EPYC, Intel Xeon).", "rev-vdW-DF2 force constants of an adsorbate by finite differences in our DFT code, 7 runs (169 atoms): 1,157 to 4,043 s each on 32 vCPUs (AMD EPYC, Intel Xeon)."]}